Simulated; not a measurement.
{"formula": "C12H4F4I2N2", "space_group": "P-1", "property": "refractive index and optical absorption", "method": {"name": "r²SCAN+rVV10 by independent particles, moved to HSE06's gap, without excitons, local fields, phonons or spin–orbit coupling", "program": "dft", "known_error": "In our tests on three crystals of molecules or rare-gas atoms the refractive index was 6 to 9% too high, partly because their relaxed cells are denser than the measured ones."}, "notes": ["Local fields, which are strong in a molecule or a molecular ion, would lower the index most along its bonds, and can halve the birefringence. If p, d or f levels of I form a band edge, spin–orbit coupling mixes them, which can brighten a weak or forbidden transition, though not one that parity forbids, and can shrink the spread between polarisations.", "The onsets rest on HSE06's gap, which is too narrow in such crystals, and leave out excitons, which lower a real edge and so take back much of that error, or reverse it. In our two tests, that gap lay 0.3 and 0.4 eV above the measured edge of absorption.", "The remaining notes are on the crystal's structure and ground state.", "In a crystal of molecules, the gap in r²SCAN+rVV10 was typically 35 to 45% narrower than by G₀W₀ in our tests."], "caution": "Some of these results are doubtful; see the notes after them.", "values": {"refractive_index_at_long_wavelengths": 1.84, "electronic_permittivity": 3.38, "refractive_index_at_589_nm": 1.9, "refractive_index_at_589_nm_by_polarisation": {"at 36° from a": 1.57, "at 47° from b": 1.88, "at 43° from c": 2.19}, "birefringence_at_long_wavelengths": 0.552, "birefringence_at_589_nm": 0.627, "abbe_number": 19, "onset_of_direct_absorption_at_1_per_μm_eV": 3.3, "onset_above_band_gap_eV": 0.09, "onset_of_direct_absorption_at_10_per_μm_eV": 4.59, "direct_absorption_at_589_nm_per_μm": 0, "efficiency_of_an_ideal_solar_cell_0.5_μm_thick_by_direct_absorption_percent": 2.0}, "structure": {"cell": {"a": 4.268, "b": 6.094, "c": 25.533, "alpha": 87.23, "beta": 87.86, "gamma": 81.15}, "sites": [["C", "2i", 0.0069, 0.1337, 0.1818], ["C", "2i", 0.0279, 0.8687, 0.249], ["C", "2i", 0.0613, 0.0659, 0.4487], ["C", "2i", 0.0933, 0.1172, 0.5416], ["C", "2i", 0.1544, 0.1805, 0.4896], ["C", "2i", 0.1717, 0.2667, 0.2095], ["C", "2i", 0.196, 0.9876, 0.2801], ["C", "2i", 0.268, 0.1911, 0.2597], ["C", "2i", 0.3525, 0.3138, 0.0038], ["C", "2i", 0.4074, 0.4076, 0.9543], ["C", "2i", 0.4376, 0.324, 0.2892], ["C", "2i", 0.4455, 0.4042, 0.0484], ["H", "2i", 0.0386, 0.2883, 0.7362], ["H", "2i", 0.071, 0.8147, 0.8575], ["H", "2i", 0.2255, 0.4231, 0.1922], ["H", "2i", 0.2661, 0.9248, 0.3189], ["N", "2i", 0.0644, 0.061, 0.7991], ["N", "2i", 0.4247, 0.5629, 0.6884], ["I", "2i", 0.2215, 0.2985, 0.602], ["I", "2i", 0.2798, 0.2701, 0.8861], ["F", "2i", 0.1254, 0.135, 0.3996], ["F", "2i", 0.2059, 0.1355, 0.0096], ["F", "2i", 0.308, 0.3523, 0.4782], ["F", "2i", 0.3889, 0.3047, 0.0949]], "relaxed_in": "r²SCAN+rVV10", "starting_structure": "a measured one from the Crystallography Open Database"}, "ground_state": {"method": "r²SCAN+rVV10", "program": "dft", "energy_above_hull_meV_per_atom": 383, "magnetic_order": "none"}, "notes_on_the_results": {"notes": ["Every transition is moved up by 0.83 eV, which makes the least direct gap 3.28 eV, as in HSE06. The band gap in HSE06 is 3.21 eV, and without phonons nothing is absorbed between the two.", "The transition across r²SCAN+rVV10's least direct gap, at Γ, is weak: its Kane energy 2|p|²/m is 0.05 eV, as a mean over polarisations. That is summed over the 2 transitions within about 0.03 eV of the lowest. The first transition at that point whose mean Kane energy is 1 eV or more lies 1.33 eV higher.", "Some polarisation reaches 1 per μm at 3.28 eV, and at 4.39 eV all of them do, a spread of 1.10 eV. The first polarisation lies at 48° from a and the last at 20° from a, 67° apart. In between, the strongest absorption falls back to 0.72 per μm, at 3.86 eV.", "Up to 10 eV, the mean ε₂, smoothed by 0.1 eV, has 5 peaks, of which the lowest in energy and the most prominent are 0.27 at 3.7 eV, 5.1 at 5.5 eV, 2.7 at 6.9 eV and 4.7 at 9.2 eV.", "Spin–orbit coupling, which is left out, narrows the least direct gap by 0.08 eV, and may move the onsets by as much.", "The remaining notes are on the crystal's structure and ground state.", "Its volume ends 6% smaller than in the measured structure from which it began. The calculation leaves out thermal and zero-point expansion."]}, "run_times": {"this_property": ["HSE06 single point with band energies (48 atoms, 20 k-points, bands at 6 k-points): 63 s on 32 vCPUs (Intel Xeon).", "r²SCAN+rVV10 single point with independent-particle optics (48 atoms, 32 k-points, 16-point k-mesh for the optics, 265 bands, k·p interpolation between the k-points): 1.7 min on 16 vCPUs (Intel Xeon).", "r²SCAN+rVV10 single point with independent-particle optics (48 atoms, 32 k-points, 1 k-point for the optics, 68 empty bands): 54 s on 16 vCPUs (Intel Xeon).", "Together these used 76 vCPU-minutes."]}}